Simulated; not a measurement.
{"formula": "PtAg2Au9", "space_group": "P4/mmm", "property": "plasma frequency and Fermi velocity", "method": {"name": "r²SCAN", "program": "The DFT code and BoltzTraP2 26.3.1", "known_error": "In our tests on 28 metals, its plasma frequencies missed the measured ones by 13% in the median and were mostly too high, most of all in the magnets Fe and FeSn, at 1.7 and 2.6 times the measured."}, "notes": ["BoltzTraP2 interpolated the bands from 4232 irreducible k-points. The sums over the Fermi surface are at 300 K, without spin–orbit coupling. The plasma frequency is Drude's, unscreened. All electrons are taken to have one mean free path λ, which isn't calculated. Correlations that make electrons heavier are left out."], "structure": {"cell": {"a": 4.11, "c": 12.266}, "sites": [["Pt", "1a", 0, 0, 0], ["Ag", "2g", 0, 0, 0.3309], ["Au", "1c", 0.5, 0.5, 0], ["Au", "2e", 0, 0.5, 0.5], ["Au", "2h", 0.5, 0.5, 0.3318], ["Au", "4i", 0, 0.5, 0.1638]], "relaxed_in": "r²SCAN", "starting_structure": "a calculated one from the Alexandria database"}, "values": {"plasma_frequency_eV": 6.46, "rms_fermi_velocity_1e5_m_per_s": 10.7, "resistivity_times_mean_free_path_1e-16_ohm_m2": 13.4, "lowest_plasma_frequency_eV": 6.39, "highest_plasma_frequency_eV": 6.49, "resistivity_times_mean_free_path_along_best_axis_1e-16_ohm_m2": 13.3, "resistivity_times_mean_free_path_along_worst_axis_1e-16_ohm_m2": 13.4}, "ground_state": {"method": "r²SCAN", "program": "dft", "energy_above_hull_meV_per_atom": 9, "magnetic_order": "none"}, "notes_on_the_results": {"notes": ["The plasma frequency is 6.49 eV in the ab plane and 6.39 along c, with a root mean square of 6.46. On their own k-mesh, these sums have 0.24 states per eV and atom at the Fermi level.", "The resistivity times λ is 13.3 × 10⁻¹⁶ Ω m² in the ab plane and 13.4 along c, with a harmonic mean of 13.4."]}, "run_times": {"this_property": ["r²SCAN single point with band energies (12 atoms, 200 k-points, bands at 50 k-points): 50 s on 4 vCPUs (Intel Xeon).", "r²SCAN single point with band energies, 17 runs (12 atoms, 200 k-points): from 14 s (bands at 266 k-points) to 58 s (bands at 705 k-points) on 16 vCPUs, summing to 9.0 min.", "BoltzTraP2, band interpolation and Boltzmann transport, 5 runs (12 atoms): from 17 s (9 bands, 266 irreducible k-points) to 41 s (9 bands, 1,632 irreducible k-points) on 4 vCPUs (AMD EPYC), summing to 2.0 min.", "BoltzTraP2, band interpolation and Boltzmann transport (12 atoms, 9 bands, 4,232 irreducible k-points): 97 s on 32 vCPUs (Intel Xeon).", "Together these used 3.5 vCPU-hours."]}}